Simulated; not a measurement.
{"material": "amorphous Ta₀.₉Al₀.₁O₂.₄ on Si", "family": "amorphous insulators on silicon, germanium and other cubic channels", "design": {"channel": "Si", "host": "Ta", "guest": "Al", "share": 0.1, "nitrogen": 0}, "what": "one cell of amorphous Ta₀.₉Al₀.₁O₂.₄", "formula": "Al3Ta27O72", "method": "Quenched from the melt with the learned potential PET-MAD, which also gave the vibrations, and relaxed with its cell in r²SCAN (our DFT code). The gap with vibrations is from one snapshot, so its difference from the gap at rest is noisy. A gap is at Γ. It passes over one filled level for every 20 anions, and up to as many empty ones that are spread over fewer than ten atoms. The optical permittivity is from r²SCAN in VASP.", "check_against_measurements": {"summary": "This method failed its check, against internal photoemission from one group on 12 channels and photoemission from seven groups on silicon. Between channels, a change in the insulator's conduction edge over the channel's valence edge was 0.68 eV off (root mean square), where 0.5 was allowed and predicting no change gives 0.70. A change of insulator was 0.69 eV off for electrons, against 0.64, and 0.87 for holes, against 0.92. Without silica, both were about twice as far off as predicting no change. Against internal photoemission, the conduction edges of insulators other than silica lay 0.5 eV too low on silicon, on average, and 0.5 eV too high on germanium. Barriers for holes were 0.7 eV too high on average, and Al₂O₃'s and HfO₂'s on silicon 0.9 to 2.3 eV too high. Nine of the alloy channels weren't compared, SiGe among them. The channel's gap, which the barrier for electrons subtracts, is unchecked, as are the density, the permittivity and the bonds.", "properties": {}}, "caveats": ["By our own rule, a cell is partly crystallised if its cations' strongest Bragg peak is over half a perfect crystal's. Glassy ones have 0.15 to 0.4 of it, and some lie between.", "The hybrid's gaps of these glasses can miss those of real films by about 2 eV either way. Silica's is 9.9 eV against a measured 8.9 (Afanas'ev and Stesmans, 2000)."], "quench_ps": 13.8, "partly_crystallised": false, "density_g_cm3": 6.537, "optical_permittivity_zz": 3.781, "gap_ev": {"r2scan": 3.895, "hse06": 4.962, "dielectric_dependent_pbe0": 5.864, "dielectric_dependent_pbe0_with_vibrations": 5.678}, "cations": {"Al": {"anions_around": 4.333, "median_bond_angstrom": 1.766}, "Ta": {"anions_around": 5.481, "median_bond_angstrom": 1.954}}, "largest_force_left_ev_angstrom": 0.063, "structure_from_learned_potential": {"lattice_angstrom": [[11.539, 0.0, 0.0], [0.0, 11.539, 0.0], [0.0, 0.0, 11.539]], "sites_fractional": [["O", 0.6108, 0.139, 0.9166], ["O", 0.5605, 0.5104, 0.8269], ["O", 0.1215, 0.3629, 0.9439], ["O", 0.0574, 0.4091, 0.3699], ["Ta", 0.9267, 0.4412, 0.2706], ["Ta", 0.1571, 0.4863, 0.8571], ["O", 0.3357, 0.9648, 0.2638], ["Ta", 0.2833, 0.2399, 0.9112], ["O", 0.5302, 0.6818, 0.537], ["O", 0.119, 0.7395, 0.4037], ["Ta", 0.8559, 0.1876, 0.4529], ["O", 0.1466, 0.9491, 0.6308], ["O", 0.4105, 0.7187, 0.0195], ["O", 0.8748, 0.6887, 0.7575], ["O", 0.5111, 0.375, 0.2392], ["Ta", 0.1654, 0.2978, 0.4438], ["Ta", 0.7764, 0.7579, 0.0561], ["Ta", 0.4785, 0.6392, 0.1612], ["O", 0.6306, 0.7308, 0.1215], ["Ta", 0.757, 0.0544, 0.6588], ["O", 0.203, 0.1925, 0.7548], ["O", 0.4829, 0.0896, 0.4229], ["O", 0.9748, 0.3961, 0.1295], ["Al", 0.5366, 0.149, 0.5544], ["O", 0.199, 0.141, 0.4904], ["O", 0.6888, 0.1168, 0.5133], ["O", 0.8426, 0.0604, 0.3179], ["O", 0.1222, 0.9467, 0.2983], ["O", 0.1802, 0.3154, 0.1667], ["O", 0.3579, 0.0033, 0.7281], ["O", 0.1606, 0.1575, 0.9894], ["O", 0.652, 0.4311, 0.4127], ["O", 0.2161, 0.837, 0.9271], ["Ta", 0.9364, 0.711, 0.4053], ["O", 0.9236, 0.2397, 0.9719], ["O", 0.1502, 0.6193, 0.9477], ["O", 0.926, 0.8487, 0.3291], ["O", 0.153, 0.6841, 0.6668], ["O", 0.4274, 0.4891, 0.6285], ["O", 0.8129, 0.9, 0.1517], ["O", 0.2933, 0.8387, 0.4722], ["Ta", 0.9867, 0.6309, 0.6621], ["Ta", 0.3801, 0.3397, 0.6617], ["Al", 0.673, 0.3805, 0.5584], ["O", 0.9838, 0.7817, 0.5645], ["O", 0.7373, 0.3616, 0.8568], ["O", 0.5757, 0.9721, 0.2014], ["Ta", 0.2466, 0.0869, 0.6431], ["O", 0.767, 0.8988, 0.6821], ["Ta", 0.3727, 0.8022, 0.8922], ["Ta", 0.4877, 0.0754, 0.8377], ["O", 0.8283, 0.3034, 0.3169], ["O", 0.2301, 0.3601, 0.5799], ["O", 0.4257, 0.2449, 0.7997], ["O", 0.3799, 0.7435, 0.2557], ["O", 0.7694, 0.1124, 0.0688], ["O", 0.0087, 0.2174, 0.4396], ["O", 0.8936, 0.0745, 0.5737], ["Ta", 0.1002, 0.765, 0.0358], ["Ta", 0.7238, 0.0439, 0.2009], ["O", 0.7685, 0.692, 0.4268], ["O", 0.5487, 0.3012, 0.5959], ["O", 0.3826, 0.1816, 0.5927], ["Al", 0.7592, 0.7856, 0.7796], ["O", 0.3932, 0.7001, 0.768], ["O", 0.7595, 0.8385, 0.9221], ["O", 0.9548, 0.6061, 0.2847], ["O", 0.7582, 0.6011, 0.9748], ["Ta", 0.6359, 0.6006, 0.4448], ["O", 0.1709, 0.7475, 0.1741], ["O", 0.2916, 0.4137, 0.8002], ["O", 0.3549, 0.5241, 0.1803], ["O", 0.0392, 0.4966, 0.7481], ["O", 0.0076, 0.1321, 0.1829], ["O", 0.5469, 0.5226, 0.063], ["O", 0.8006, 0.1324, 0.7946], ["Ta", 0.7676, 0.2198, 0.9325], ["O", 0.9445, 0.7151, 0.0499], ["O", 0.5785, 0.0743, 0.6893], ["Ta", 0.659, 0.4782, 0.9534], ["O", 0.0398, 0.9163, 0.0789], ["Ta", 0.2539, 0.8276, 0.3082], ["O", 0.9375, 0.569, 0.5263], ["O", 0.6286, 0.7209, 0.7557], ["O", 0.8039, 0.3059, 0.554], ["O", 0.6418, 0.1816, 0.2578], ["O", 0.3978, 0.1924, 0.1906], ["Ta", 0.9857, 0.9714, 0.223], ["Ta", 0.1555, 0.806, 0.5581], ["Ta", 0.0571, 0.2473, 0.078], ["Ta", 0.343, 0.3583, 0.19], ["O", 0.7669, 0.4884, 0.2268], ["Ta", 0.5275, 0.6135, 0.6961], ["O", 0.6902, 0.3383, 0.0669], ["O", 0.5566, 0.6121, 0.3052], ["O", 0.6624, 0.5258, 0.6072], ["O", 0.4893, 0.9153, 0.8921], ["O", 0.2933, 0.3305, 0.352], ["Ta", 0.668, 0.3535, 0.2388], ["O", 0.3487, 0.3402, 0.0207], ["Ta", 0.458, 0.0695, 0.2693], ["O", 0.3674, 0.1063, 0.9501]]}, "structure_after_r2scan": {"lattice_angstrom": [[11.411, -0.118, 0.088], [-0.118, 11.685, -0.279], [0.088, -0.279, 11.665]], "sites_fractional": [["O", 0.6046, 0.1387, 0.9083], ["O", 0.563, 0.5114, 0.8306], ["O", 0.1194, 0.3636, 0.9436], ["O", 0.0583, 0.4071, 0.379], ["Ta", 0.9308, 0.4385, 0.2796], ["Ta", 0.1537, 0.4844, 0.8578], ["O", 0.3387, 0.966, 0.2577], ["Ta", 0.2813, 0.2486, 0.906], ["O", 0.5283, 0.6744, 0.5468], ["O", 0.1204, 0.7486, 0.4042], ["Ta", 0.8528, 0.185, 0.4483], ["O", 0.1322, 0.9593, 0.6358], ["O", 0.4208, 0.7191, 0.0333], ["O", 0.8809, 0.7005, 0.757], ["O", 0.5121, 0.3732, 0.2403], ["Ta", 0.1644, 0.2959, 0.4443], ["Ta", 0.7787, 0.7532, 0.0569], ["Ta", 0.4783, 0.6367, 0.1719], ["O", 0.6375, 0.7251, 0.1329], ["Ta", 0.7556, 0.055, 0.6554], ["O", 0.2013, 0.1995, 0.7479], ["O", 0.4842, 0.095, 0.4146], ["O", 0.9794, 0.3919, 0.1384], ["Al", 0.5377, 0.1484, 0.5506], ["O", 0.1938, 0.1416, 0.4898], ["O", 0.6897, 0.114, 0.5083], ["O", 0.8408, 0.0611, 0.3116], ["O", 0.1209, 0.9517, 0.3017], ["O", 0.1811, 0.3092, 0.1643], ["O", 0.3559, 0.0116, 0.7142], ["O", 0.1553, 0.161, 0.9768], ["O", 0.649, 0.4294, 0.4151], ["O", 0.222, 0.8291, 0.9352], ["Ta", 0.9362, 0.7155, 0.4062], ["O", 0.918, 0.2396, 0.9748], ["O", 0.1558, 0.6152, 0.9533], ["O", 0.9241, 0.8445, 0.3253], ["O", 0.1551, 0.6968, 0.6622], ["O", 0.431, 0.4832, 0.6319], ["O", 0.8168, 0.9019, 0.1491], ["O", 0.2889, 0.8631, 0.4751], ["Ta", 0.9913, 0.6341, 0.6613], ["Ta", 0.3813, 0.3363, 0.6618], ["Al", 0.675, 0.3827, 0.5567], ["O", 0.9803, 0.7855, 0.5647], ["O", 0.7344, 0.3572, 0.8591], ["O", 0.5736, 0.9712, 0.1886], ["Ta", 0.2411, 0.0906, 0.6363], ["O", 0.7665, 0.9045, 0.6883], ["Ta", 0.3784, 0.7906, 0.9056], ["Ta", 0.4784, 0.0719, 0.8294], ["O", 0.8262, 0.3013, 0.3161], ["O", 0.2313, 0.3594, 0.5797], ["O", 0.4249, 0.2475, 0.7962], ["O", 0.3808, 0.7448, 0.267], ["O", 0.7612, 0.1059, 0.057], ["O", 0.0088, 0.2116, 0.4248], ["O", 0.8924, 0.0788, 0.5661], ["Ta", 0.1033, 0.7612, 0.0428], ["Ta", 0.7237, 0.0416, 0.1894], ["O", 0.7684, 0.6897, 0.4322], ["O", 0.5526, 0.2995, 0.5964], ["O", 0.3827, 0.1822, 0.5864], ["Al", 0.7623, 0.7929, 0.7816], ["O", 0.3938, 0.6859, 0.7809], ["O", 0.7583, 0.8327, 0.9284], ["O", 0.962, 0.6022, 0.2919], ["O", 0.7589, 0.5972, 0.974], ["Ta", 0.6343, 0.5967, 0.4492], ["O", 0.1738, 0.7497, 0.1785], ["O", 0.2921, 0.4131, 0.8035], ["O", 0.3562, 0.5203, 0.1895], ["O", 0.0401, 0.5049, 0.7473], ["O", 0.0057, 0.1258, 0.1722], ["O", 0.5485, 0.5205, 0.0696], ["O", 0.8013, 0.1376, 0.7882], ["Ta", 0.7611, 0.2189, 0.931], ["O", 0.9453, 0.7095, 0.0572], ["O", 0.5781, 0.0771, 0.6824], ["Ta", 0.6563, 0.4757, 0.9543], ["O", 0.0453, 0.9111, 0.0835], ["Ta", 0.2554, 0.8362, 0.3125], ["O", 0.942, 0.5731, 0.5246], ["O", 0.632, 0.7218, 0.758], ["O", 0.8057, 0.3088, 0.5475], ["O", 0.6392, 0.1784, 0.252], ["O", 0.3975, 0.1907, 0.1845], ["Ta", 0.9852, 0.9712, 0.2254], ["Ta", 0.151, 0.8172, 0.5603], ["Ta", 0.0536, 0.2432, 0.0757], ["Ta", 0.3442, 0.3541, 0.1903], ["O", 0.7702, 0.4845, 0.2349], ["Ta", 0.5312, 0.6091, 0.7018], ["O", 0.6888, 0.3355, 0.0675], ["O", 0.5559, 0.6109, 0.3121], ["O", 0.6664, 0.5263, 0.6099], ["O", 0.4795, 0.9161, 0.8834], ["O", 0.2919, 0.3244, 0.3499], ["Ta", 0.6706, 0.3504, 0.2372], ["O", 0.3527, 0.3408, 0.0215], ["Ta", 0.4619, 0.0751, 0.2618], ["O", 0.3606, 0.1132, 0.9393]]}, "run_times": ["r²SCAN and HSE06 on the channel's crystal in our DFT code (8 atoms): 26 s on 16 vCPUs (Intel Xeon).", "melt, quench and vibrations of the glass with PET-MAD, 6 runs (102 atoms): 797 to 1,451 s each on 4 vCPUs (AMD EPYC, Intel Xeon).", "r²SCAN relaxation of the glass in our DFT code, 6 runs (102 atoms): 92 to 294 s each on 16 vCPUs (AMD EPYC).", "levels of the glass in our DFT code, once with HSE06 and twice with dielectric-dependent PBE0, 6 runs (102 atoms): 207 to 438 s each on 16 vCPUs (AMD EPYC, Intel Xeon).", "melt and quench of the insulator on the channel with PET-MAD, 10 runs (213 atoms): 457 to 1,401 s each on 16 vCPUs (AMD EPYC, Intel Xeon).", "r²SCAN relaxation of the stack in our DFT code, 10 runs (213 atoms): 95 to 152 s each on 16 vCPUs (AMD EPYC, Intel Xeon)."]}